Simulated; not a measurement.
{"material": "Ni₂In₃ on ZnO(10-10)", "family": "contacts to zinc oxide and gallium oxide", "design": {"semiconductor": "ZnO", "face": "(10-10)", "contact": "Ni2In3"}, "name": "Ni₂In₃ on ZnO(10-10)", "semiconductor": "ZnO", "semiconductor_face": "(10-10)", "contact": "Ni2In3", "contact_structure": "relaxed from COD 1538148", "contact_space_group": "P-3m1", "spin": "none, so any magnetic order is left out", "terminating_element": null, "segregated_element": null, "method": "Periodic cells of alternating semiconductor and contact, each with two interfaces and its own orientation of the contact, which takes the strain. The learned potential PET-MAD chose each cell's endings and arrangement. Our DFT code then relaxed all but the semiconductor's middle in r²SCAN (PAW, 480 eV). A barrier joins r²SCAN's Fermi level to the bulk's HSE06 band edges through the electrostatic potential in that middle, with spin–orbit coupling in the valence edge. It and the interface energy are means of the cell's two interfaces. The interface energy is against the bulk semiconductor and the strained contact, whose strain energy is the learned potential's, at the chemical potentials given, which are in the middle of any range that is left free, and against the pure element for any added atoms. That with no reservoir has each cell at the potentials that favour it least, of those that the two crystals allow. A relaxation has settled once its forces are under 0.12 eV/Å and the next step promises under 0.03 eV, or once they are under 0.35 eV/Å and two steps have gained under 0.03 eV.", "check_against_measurements": {"summary": "This method failed its comparison with measurements on such contacts. Against published electron barriers of 28 contacts on ZnO and β-Ga₂O₃, it was 0.57 eV off (root mean square), and 0.28 eV too low on average. The difference between two contacts was 0.75 eV off, which is worse than the 0.25 eV of predicting none, as it makes barriers vary with the metal far more than measured ones do. Compounds and interface energies are unchecked. That comparison came before the search was made to favour stoichiometric faces, and a rerun of most of its cases was still worse than predicting none. The calculated gaps of ZnO and β-Ga₂O₃ are only 2.50 and 4.19 eV, against a measured 3.35 (as quoted in Allen's thesis, University of Canterbury, 2008) and 4.88 (as quoted by Mock et al., Physical Review B 96, 245205, 2017), so hole barriers are probably too low. So these values are this method's, and aren't known to be a real contact's.", "properties": {}}, "notes": ["with one cell, the barrier is that of the arrangement found, and another search could give a different one", "every interface is clean and at 0 K; the search lets the outer 3 to 4 Å of each crystal mix, which for a reactive metal can take up most or all of the contact, as that may be only 11 Å thick", "the search is short and can miss the lowest arrangement, and the barriers have no image lowering or band bending", "the k-mesh is shifted to leave out the zone's centre, so states at a band's very edge aren't sampled; a negative barrier means that the Fermi level lies in the band, and its size is rough", "VASP supplied the band edges' small steps from the k-mesh to the true extrema, and the spin–orbit shift", "in choosing the cells, any more or less O than a stoichiometric face has was priced at whichever end of the semiconductor's range of chemical potentials favours it least"], "caution": "Some of these results are doubtful; see the notes after them.", "electron_barrier_eV": -0.07, "hole_barrier_eV": 2.57, "hse06_band_gap_eV": 2.5, "interface_energy_J_per_m2": 1.14, "interface_energy_with_no_reservoir_J_per_m2": 1.27, "values_are": "means over the cells", "cells_without_a_result": 0, "barrier_standard_error_eV": 0.27, "barrier_standard_error_is": "from the 0.27 eV by which such a contact's cells usually scatter", "chemical_potentials_against_the_elements_eV": {"Zn": -1.64, "O": -1.64, "Ni": -0.28, "In": -0.19}, "cells": [{"contact_face": "(10-10)", "contact_strains_percent": [-1.1, -1.5], "area_angstrom2": 67.7, "formula": "In36Ni20O64Zn64", "electron_barrier_eV": -0.07, "hole_barrier_eV": 2.57, "interface_energy_J_per_m2": 1.14, "k_mesh": [6, 2, 1], "largest_force_eV_per_angstrom": 0.038, "relaxation_settled": true, "thickest_mixed_layer_angstrom": 0.0, "contact_atoms": 56, "contact_atoms_over_3.6_angstrom_from_the_semiconductors": 42, "structure_from_the_learned_potential": {"lattice_angstrom": [[0.0, 5.226, 0.0], [-12.955, 0.0, 0.0], [-1.055, -1.272, 38.141]], "species": ["In", "In", "In", "Ni", "Ni", "Ni", "In", "In", "In", "Ni", "In", "In", "In", "Zn", "Zn", "O", "O", "O", "O", "Zn", "Zn", "O", "O", "Zn", "Zn", "O", "Zn", "O", "Zn", "Zn", "O", "Zn", "O", "O", "Zn", "Zn", "O", "O", "O", "O", "O", "Zn", "Zn", "Zn", "Zn", "Zn", "O", "Zn", "O", "Zn", "O", "Zn", "O", "Zn", "O", "Zn", "O", "Zn", "O", "Zn", "O", "Zn", "O", "Zn", "O", "Zn", "O", "Zn", "O", "Zn", "O", "Zn", "O", "Zn", "O", "Zn", "O", "Zn", "O", "Zn", "O", "Zn", "O", "Zn", "O", "Zn", "O", "Zn", "O", "Zn", "O", "Zn", "O", "Zn", "O", "Zn", "O", "Zn", "O", "Zn", "O", "Zn", "O", "Zn", "O", "Zn", "O", "Zn", "O", "Zn", "Zn", "Zn", "Zn", "O", "O", "O", "O", "O", "Zn", "Zn", "O", "O", "O", "Zn", "Zn", "Zn", "O", "Zn", "O", "Zn", "Zn", "O", "O", "Zn", "O", "Zn", "O", "O", "O", "Zn", "Zn", "In", "In", "In", "Ni", "In", "In", "In", "Ni", "Ni", "Ni", "In", "In", "In", "Ni", "Ni", "Ni", "In", "In", "In", "In", "In", "In", "In", "In", "In", "Ni", "Ni", "Ni", "Ni", "Ni", "Ni", "In", "In", "In", "In", "In", "In", "In", "In", "In", "Ni", "Ni", "Ni"], "cartesian_positions_angstrom": [[-8.721, 1.487, -14.798], [-4.287, 1.486, -14.77], [-0.032, 1.48, -14.675], [-0.024, 4.106, -14.637], [-8.641, 4.133, -14.601], [-4.356, 4.138, -14.6], [-10.679, 4.883, -13.219], [-2.308, 4.868, -13.217], [-6.524, 0.174, -13.072], [-0.015, 0.212, -12.427], [-8.062, 2.9, -12.36], [-4.961, 2.933, -12.359], [-0.009, 2.773, -11.922], [-11.47, 5.219, -10.417], [-1.486, 5.217, -10.411], [-8.157, 3.236, -10.243], [-11.477, 3.206, -10.229], [-1.484, 3.206, -10.222], [-4.81, 3.229, -10.236], [-8.125, 5.219, -10.219], [-4.83, 5.193, -10.117], [-9.786, 0.589, -9.45], [-3.16, 0.589, -9.429], [-9.851, 2.578, -9.39], [-3.108, 2.578, -9.385], [-6.487, 0.621, -9.358], [-6.492, 2.602, -9.336], [-12.954, 0.6, -9.213], [-12.954, 2.555, -9.075], [-9.746, 5.205, -7.521], [-9.723, 3.221, -7.526], [-3.206, 5.202, -7.496], [-3.235, 3.22, -7.522], [-6.48, 3.234, -7.498], [-6.486, 5.211, -7.424], [-12.953, 5.203, -7.368], [-12.955, 3.241, -7.292], [-4.841, 0.616, -6.581], [-8.124, 0.62, -6.579], [-11.3, 0.624, -6.525], [-1.649, 0.625, -6.519], [-8.115, 2.608, -6.554], [-4.847, 2.606, -6.554], [-11.285, 2.598, -6.483], [-1.668, 2.598, -6.482], [-4.853, 0.007, -4.67], [-4.859, 3.247, -4.7], [-1.621, 0.002, -4.64], [-1.628, 3.255, -4.647], [-11.333, 0.003, -4.645], [-11.327, 3.255, -4.648], [-8.104, 0.008, -4.671], [-8.096, 3.248, -4.7], [-6.478, 2.62, -3.74], [-6.478, 0.64, -3.74], [-3.239, 2.62, -3.74], [-3.239, 0.64, -3.74], [0.0, 2.62, -3.74], [0.0, 0.64, -3.74], [-9.716, 2.62, -3.74], [-9.716, 0.64, -3.74], [-3.239, 0.008, -1.87], [-3.239, 3.253, -1.87], [0.0, 0.008, -1.87], [0.0, 3.253, -1.87], [-9.716, 0.008, -1.87], [-9.716, 3.253, -1.87], [-6.478, 0.008, -1.87], [-6.478, 3.253, -1.87], [-4.858, 2.62, -0.935], [-4.858, 0.64, -0.935], [-1.619, 2.62, -0.935], [-1.619, 0.64, -0.935], [-11.336, 2.62, -0.935], [-11.336, 0.64, -0.935], [-8.097, 2.62, -0.935], [-8.097, 0.64, -0.935], [-1.619, 0.008, 0.935], [-1.619, 3.253, 0.935], [-11.336, 0.008, 0.935], [-11.336, 3.253, 0.935], [-8.097, 0.008, 0.935], [-8.097, 3.253, 0.935], [-4.858, 0.008, 0.935], [-4.858, 3.253, 0.935], [-3.239, 2.62, 1.87], [-3.239, 0.64, 1.87], [0.0, 2.62, 1.87], [0.0, 0.64, 1.87], [-9.716, 2.62, 1.87], [-9.716, 0.64, 1.87], [-6.478, 2.62, 1.87], [-6.478, 0.64, 1.87], [0.0, 0.008, 3.74], [0.0, 3.253, 3.74], [-9.716, 0.008, 3.74], [-9.716, 3.253, 3.74], [-6.478, 0.008, 3.74], [-6.478, 3.253, 3.74], [-3.239, 0.008, 3.74], [-3.239, 3.253, 3.74], [-1.617, 2.62, 4.649], [-1.612, 0.645, 4.649], [-11.341, 2.621, 4.67], [-11.336, 0.636, 4.694], [-8.092, 2.621, 4.669], [-8.097, 0.636, 4.694], [-4.86, 2.62, 4.65], [-4.865, 0.645, 4.648], [-4.901, 5.22, 6.487], [-1.577, 5.22, 6.487], [-8.08, 5.221, 6.547], [-11.354, 5.221, 6.548], [-1.586, 3.245, 6.529], [-4.889, 3.246, 6.529], [-8.075, 3.234, 6.571], [-11.354, 3.234, 6.572], [-3.239, 0.645, 7.309], [-3.238, 2.61, 7.385], [-9.714, 2.599, 7.423], [-9.716, 0.621, 7.482], [-6.472, 0.616, 7.518], [-0.006, 0.615, 7.519], [-0.021, 2.599, 7.512], [-6.454, 2.6, 7.511], [-3.237, 5.203, 9.103], [-3.236, 3.251, 9.23], [-9.714, 5.2, 9.31], [-9.713, 3.22, 9.342], [-6.344, 5.203, 9.377], [-0.132, 5.202, 9.38], [-0.044, 3.212, 9.435], [-6.43, 3.212, 9.434], [-11.345, 2.585, 10.215], [-11.382, 0.604, 10.23], [-8.081, 2.586, 10.223], [-8.048, 0.605, 10.231], [-4.736, 0.645, 10.229], [-1.742, 0.644, 10.23], [-4.75, 2.649, 10.404], [-1.722, 2.648, 10.406], [-3.242, 0.417, 11.935], [-11.28, 0.074, 12.294], [-8.156, 0.065, 12.291], [-3.237, 3.042, 12.356], [-9.724, 2.863, 12.962], [-5.537, 3.564, 13.119], [-0.942, 3.567, 13.125], [-11.881, 4.28, 14.57], [-7.55, 4.281, 14.569], [-3.242, 4.368, 14.572], [-3.241, 1.768, 14.608], [-7.51, 1.697, 14.683], [-11.931, 1.695, 14.699], [-1.061, 2.838, 15.802], [-5.422, 2.836, 15.794], [-9.716, 2.814, 15.702], [-1.142, 0.175, 15.865], [-5.347, 0.174, 15.858], [-9.717, 0.141, 15.835], [-3.245, 3.564, 17.124], [-7.57, 3.61, 17.131], [-11.864, 3.606, 17.132], [-1.072, 1.733, 18.382], [-5.423, 1.728, 18.369], [-9.711, 1.724, 18.334], [-1.082, 4.33, 18.407], [-5.406, 4.325, 18.419], [-9.713, 4.323, 18.427], [-3.243, 2.836, 19.66], [-7.56, 2.832, 19.656], [-11.871, 2.837, 19.656], [-3.257, 0.206, 19.69], [-7.57, 0.204, 19.741], [-11.86, 0.208, 19.704], [-5.41, 3.545, 20.946], [-9.709, 3.524, 20.945], [-1.082, 3.601, 20.94], [-3.194, 1.772, 22.213], [-7.551, 1.778, 22.251], [-11.933, 1.774, 22.221], [-3.251, 4.338, 22.256], [-7.559, 4.337, 22.357], [-11.87, 4.337, 22.254]]}, "structure_relaxed_in_r2scan": {"lattice_angstrom": [[0.0, 5.226, 0.0], [-12.955, 0.0, 0.0], [-1.06, -1.289, 38.128]], "species": ["In", "In", "In", "Ni", "Ni", "Ni", "In", "In", "In", "Ni", "In", "In", "In", "Zn", "Zn", "O", "O", "O", "O", "Zn", "Zn", "O", "O", "Zn", "Zn", "O", "Zn", "O", "Zn", "Zn", "O", "Zn", "O", "O", "Zn", "Zn", "O", "O", "O", "O", "O", "Zn", "Zn", "Zn", "Zn", "Zn", "O", "Zn", "O", "Zn", "O", "Zn", "O", "Zn", "O", "Zn", "O", "Zn", "O", "Zn", "O", "Zn", "O", "Zn", "O", "Zn", "O", "Zn", "O", "Zn", "O", "Zn", "O", "Zn", "O", "Zn", "O", "Zn", "O", "Zn", "O", "Zn", "O", "Zn", "O", "Zn", "O", "Zn", "O", "Zn", "O", "Zn", "O", "Zn", "O", "Zn", "O", "Zn", "O", "Zn", "O", "Zn", "O", "Zn", "O", "Zn", "O", "Zn", "O", "Zn", "Zn", "Zn", "Zn", "O", "O", "O", "O", "O", "Zn", "Zn", "O", "O", "O", "Zn", "Zn", "Zn", "O", "Zn", "O", "Zn", "Zn", "O", "O", "Zn", "O", "Zn", "O", "O", "O", "Zn", "Zn", "In", "In", "In", "Ni", "In", "In", "In", "Ni", "Ni", "Ni", "In", "In", "In", "Ni", "Ni", "Ni", "In", "In", "In", "In", "In", "In", "In", "In", "In", "Ni", "Ni", "Ni", "Ni", "Ni", "Ni", "In", "In", "In", "In", "In", "In", "In", "In", "In", "Ni", "Ni", "Ni"], "cartesian_positions_angstrom": [[-8.702, 1.485, -14.807], [-4.297, 1.492, -14.774], [-0.026, 1.482, -14.692], [-0.019, 4.098, -14.632], [-8.687, 4.124, -14.616], [-4.309, 4.14, -14.609], [-10.697, 4.889, -13.223], [-2.289, 4.893, -13.215], [-6.521, 0.212, -13.039], [-0.013, 0.222, -12.426], [-8.047, 2.951, -12.366], [-4.957, 2.982, -12.365], [-0.01, 2.772, -11.929], [-11.467, 5.24, -10.438], [-1.494, 5.239, -10.433], [-8.154, 3.234, -10.219], [-11.491, 3.227, -10.228], [-1.472, 3.226, -10.221], [-4.813, 3.228, -10.216], [-8.11, 5.209, -10.207], [-4.846, 5.196, -10.158], [-9.775, 0.597, -9.452], [-3.179, 0.596, -9.437], [-9.862, 2.586, -9.41], [-3.1, 2.585, -9.407], [-6.482, 0.624, -9.34], [-6.488, 2.606, -9.332], [-12.956, 0.611, -9.219], [-12.956, 2.566, -9.076], [-9.75, 5.208, -7.542], [-9.728, 3.225, -7.522], [-3.204, 5.206, -7.526], [-3.231, 3.223, -7.518], [-6.48, 3.236, -7.48], [-6.483, 5.213, -7.428], [-12.954, 5.204, -7.393], [-12.956, 3.245, -7.277], [-4.836, 0.619, -6.575], [-8.126, 0.62, -6.574], [-11.301, 0.624, -6.522], [-1.651, 0.625, -6.518], [-8.12, 2.608, -6.562], [-4.842, 2.606, -6.561], [-11.285, 2.597, -6.489], [-1.67, 2.597, -6.488], [-4.852, 0.006, -4.682], [-4.859, 3.246, -4.692], [-1.622, 0.001, -4.654], [-1.628, 3.254, -4.64], [-11.332, 0.002, -4.658], [-11.327, 3.255, -4.64], [-8.104, 0.007, -4.683], [-8.097, 3.247, -4.692], [-6.478, 2.62, -3.74], [-6.478, 0.64, -3.74], [-3.239, 2.62, -3.74], [-3.239, 0.64, -3.74], [0.0, 2.62, -3.74], [0.0, 0.64, -3.74], [-9.716, 2.62, -3.74], [-9.716, 0.64, -3.74], [-3.239, 0.008, -1.87], [-3.239, 3.253, -1.87], [0.0, 0.008, -1.87], [0.0, 3.253, -1.87], [-9.716, 0.008, -1.87], [-9.716, 3.253, -1.87], [-6.478, 0.008, -1.87], [-6.478, 3.253, -1.87], [-4.858, 2.62, -0.935], [-4.858, 0.64, -0.935], [-1.619, 2.62, -0.935], [-1.619, 0.64, -0.935], [-11.336, 2.62, -0.935], [-11.336, 0.64, -0.935], [-8.097, 2.62, -0.935], [-8.097, 0.64, -0.935], [-1.619, 0.008, 0.935], [-1.619, 3.253, 0.935], [-11.336, 0.008, 0.935], [-11.336, 3.253, 0.935], [-8.097, 0.008, 0.935], [-8.097, 3.253, 0.935], [-4.858, 0.008, 0.935], [-4.858, 3.253, 0.935], [-3.239, 2.62, 1.87], [-3.239, 0.64, 1.87], [0.0, 2.62, 1.87], [0.0, 0.64, 1.87], [-9.716, 2.62, 1.87], [-9.716, 0.64, 1.87], [-6.478, 2.62, 1.87], [-6.478, 0.64, 1.87], [0.0, 0.008, 3.74], [0.0, 3.253, 3.74], [-9.716, 0.008, 3.74], [-9.716, 3.253, 3.74], [-6.478, 0.008, 3.74], [-6.478, 3.253, 3.74], [-3.239, 0.008, 3.74], [-3.239, 3.253, 3.74], [-1.617, 2.618, 4.662], [-1.612, 0.643, 4.642], [-11.342, 2.619, 4.68], [-11.336, 0.634, 4.688], [-8.091, 2.619, 4.68], [-8.097, 0.634, 4.687], [-4.861, 2.618, 4.663], [-4.866, 0.644, 4.642], [-4.901, 5.217, 6.494], [-1.576, 5.217, 6.494], [-8.075, 5.219, 6.555], [-11.357, 5.219, 6.556], [-1.586, 3.244, 6.527], [-4.89, 3.244, 6.527], [-8.073, 3.234, 6.567], [-11.359, 3.234, 6.567], [-3.238, 0.647, 7.295], [-3.238, 2.608, 7.411], [-9.716, 2.6, 7.429], [-9.716, 0.621, 7.469], [-6.469, 0.616, 7.515], [-0.008, 0.616, 7.515], [-0.025, 2.6, 7.534], [-6.452, 2.6, 7.535], [-3.238, 5.208, 9.105], [-3.238, 3.258, 9.236], [-9.715, 5.206, 9.311], [-9.716, 3.225, 9.329], [-6.339, 5.205, 9.398], [-0.139, 5.204, 9.399], [-0.032, 3.215, 9.44], [-6.445, 3.216, 9.44], [-11.334, 2.58, 10.23], [-11.379, 0.608, 10.222], [-8.098, 2.582, 10.233], [-8.052, 0.61, 10.223], [-4.727, 0.658, 10.227], [-1.75, 0.66, 10.228], [-4.756, 2.661, 10.431], [-1.721, 2.662, 10.433], [-3.24, 0.442, 11.948], [-11.28, 0.057, 12.302], [-8.151, 0.052, 12.302], [-3.24, 3.047, 12.374], [-9.716, 2.851, 12.93], [-5.517, 3.578, 13.126], [-0.964, 3.576, 13.127], [-11.932, 4.308, 14.576], [-7.496, 4.319, 14.581], [-3.241, 4.391, 14.577], [-3.239, 1.78, 14.638], [-7.518, 1.726, 14.702], [-11.923, 1.719, 14.69], [-1.066, 2.863, 15.783], [-5.414, 2.864, 15.789], [-9.724, 2.823, 15.686], [-1.136, 0.2, 15.874], [-5.341, 0.2, 15.867], [-9.723, 0.142, 15.802], [-3.241, 3.577, 17.13], [-7.578, 3.633, 17.13], [-11.859, 3.606, 17.128], [-1.078, 1.739, 18.385], [-5.418, 1.73, 18.369], [-9.706, 1.718, 18.313], [-1.07, 4.328, 18.39], [-5.41, 4.321, 18.408], [-9.721, 4.317, 18.432], [-3.253, 2.838, 19.673], [-7.557, 2.843, 19.636], [-11.871, 2.844, 19.656], [-3.251, 0.205, 19.687], [-7.573, 0.215, 19.746], [-11.858, 0.21, 19.694], [-5.416, 3.543, 20.938], [-9.703, 3.508, 20.936], [-1.084, 3.595, 20.932], [-3.192, 1.752, 22.203], [-7.551, 1.785, 22.262], [-11.936, 1.749, 22.203], [-3.249, 4.315, 22.266], [-7.552, 4.334, 22.353], [-11.877, 4.31, 22.254]]}}], "notes_on_the_results": {"notes": ["at electron barriers under 0.37 eV the Fermi level is inside r²SCAN's own conduction band, whose electrons may hold the barrier up", "the search could add or remove atoms at the chemical potentials given, as if from a reservoir, and the interface energy includes what that gained; had the two crystals been their only source, with pure elements left over, the same cells would give 1.27 J/m², or less if those elements reacted in turn"]}, "run_times": ["structure search with the learned potential PET-MAD (184 atoms): 884 s on 16 vCPUs (AMD EPYC).", "r²SCAN relaxation in our DFT code (184 atoms): 295 s on 16 vCPUs (Intel Xeon).", "r²SCAN single point in our DFT code (184 atoms): 1,465 s on 16 vCPUs (Intel Xeon)."]}